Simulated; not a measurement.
{"formula": "KBi", "space_group": "P2_1/c", "property": "spin–orbit splittings at the band edges", "method": {"name": "r²SCAN with spin–orbit coupling", "program": "dft", "known_error": "In our tests on 11 semiconductors with no atom heavier than tellurium, r²SCAN's split-off energies were typically 5% under the measured ones (in Carrier and Wei, arXiv:cond-mat/0403409), while its gaps are usually too narrow, and its spin splittings have had only one test against measurement (Sakano et al., arXiv:1205.3005)."}, "notes": ["The bands, and so the gap, were made self-consistent with spin–orbit coupling, with no atom moved.", "The crystal has an inversion, which with time reversal keeps every level twofold, so no band's spins are split.", "Coordinates of k are in the reciprocal axes of the conventional cell.", "The remaining notes are on the crystal's structure and ground state.", "The ground state's band edges weren't searched for again with spin–orbit coupling, so its gap with that may be too wide. The ground state's two gaps alone don't show whether spin–orbit coupling has inverted the bands.", "Without spin–orbit coupling, the gap in r²SCAN+rVV10 of a compound of Pb, Bi or Po can be far wider than the real one, as it is in PbTe and Bi₂Te₃.", "With spin–orbit coupling a gap in r²SCAN+rVV10 is usually too narrow, unless the bands are inverted, so it needn't be nearer the real one than the gap without."], "caution": "Some of these results are doubtful; see the notes after them.", "values": {"r²SCAN_gap_without_the_coupling_eV": 0.63, "r²SCAN_gap_with_the_coupling_eV": 0.43, "valence_top_at": "near k = (0.54, 0.04, −0.46)", "conduction_bottom_at": "near k = (0.38, 0, 0.17)", "valence_spin_splitting_meV": 0, "valence_spin_splitting_coefficient_α_eV_Å": 0, "conduction_spin_splitting_meV": 0, "conduction_spin_splitting_coefficient_α_eV_Å": 0}, "structure": {"cell": {"a": 14.228, "b": 7.226, "c": 13.425, "beta": 113.77}, "sites": [["K", "4e", 0.1035, 0.2002, 0.4634], ["K", "4e", 0.1538, 0.5737, 0.6902], ["K", "4e", 0.3483, 0.6267, 0.0529], ["K", "4e", 0.3832, 0.133, 0.8566], ["Bi", "4e", 0.0808, 0.7044, 0.3894], ["Bi", "4e", 0.1102, 0.0669, 0.7286], ["Bi", "4e", 0.3862, 0.1154, 0.1277], ["Bi", "4e", 0.4244, 0.6463, 0.8175]], "relaxed_in": "r²SCAN+rVV10", "starting_structure": "a calculated one from the Materials Project"}, "ground_state": {"method": "r²SCAN+rVV10", "program": "dft", "energy_above_hull_meV_per_atom": 0, "magnetic_order": "none"}, "notes_on_the_results": {"notes": ["In so narrow a gap the coupling may have inverted the bands, which this calculation doesn't check.", "Without the coupling, neither edge is a threefold level that lies clear of the other bands, so no split-off energy is given."]}, "run_times": {"this_property": ["r²SCAN single point, 2 runs (32 atoms): 7 s (12 k-points) and 11 s (32 k-points) on 16 vCPUs (AMD EPYC).", "r²SCAN single point with band energies, 3 runs (32 atoms, 24 k-points): from 20 s (bands at 30 k-points) to 93 s (bands at 32 k-points) on 16 vCPUs, summing to 2.4 min.", "r²SCAN+SOC single point with band energies (32 atoms, 12 k-points, with a search for the band edges over many further k-points): 62 s on 16 vCPUs (Intel Xeon).", "Together these used 59 vCPU-minutes."]}}